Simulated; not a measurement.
{"formula": "LuO(OH)", "space_group": "P2_1/m", "property": "effective masses", "method": {"name": "r²SCAN without spin–orbit coupling or phonons, as the bare bands' conductivity masses, averaged over each edge's carriers at 300 K", "program": "The DFT code and BoltzTraP2 26.3.1", "known_error": "In our tests against HSE06 with spin–orbit coupling, r²SCAN's mean masses were 8% off for the electrons of 12 semiconductors and 13% off for the holes of nine, which were mostly too light."}, "notes": ["A carrier's mass is the harmonic mean over directions.", "The distance to the next band is the least at one k-point, among the states within 0.1 eV of the edge.", "r²SCAN puts lutetium's filled 4f level too high, so it may form the valence top here or mix into it, where a real crystal's doesn't.", "Values are capped at 50 mₑ. A heavier mass is only rough, and the interpolation's noise can make it far too light.", "Coordinates of k are in the reciprocal axes of the conventional cell.", "The remaining notes are on the crystal's structure and ground state.", "The gap in r²SCAN is typically 20 to 30% too narrow, by our tests."], "structure": {"cell": {"a": 4.247, "b": 3.54, "c": 5.83, "beta": 109.42}, "sites": [["Lu", "2e", 0.1665, 0.25, 0.3118], ["O", "2e", 0.7321, 0.25, 0.4459], ["O", "2e", 0.7507, 0.25, 0.938], ["H", "2e", 0.5174, 0.25, 0.9206]], "relaxed_in": "r²SCAN", "starting_structure": "a calculated one from the Open Quantum Materials Database"}, "values": {"electron_mass_mₑ": 0.44, "electron_masses_by_direction_mₑ": {"along b": 0.38, "at 9° from the normal to the bc plane": 0.46, "at 9° from c": 0.49}, "electron_density_of_states_mass_mₑ": 0.43, "effective_density_of_conduction_states_at_300_K_per_cm3": 7.1e+18, "conduction_bottom_at": "Γ", "distance_to_the_next_conduction_band_eV": 0.63, "hole_mass_mₑ": 1.7, "hole_masses_by_direction_mₑ": {"along a": 0.93, "along b": 1.5, "normal to the ab plane": "over 50"}, "hole_density_of_states_mass_mₑ": 4.0, "effective_density_of_valence_states_at_300_K_per_cm3": 2e+20, "valence_top_at": "zone-boundary point k = (0, 0, 0.5)", "distance_to_the_next_valence_band_eV": 0.27}, "ground_state": {"method": "r²SCAN", "program": "dft", "energy_above_hull_meV_per_atom": 0, "magnetic_order": "none"}, "notes_on_the_results": {"notes": ["The valence band comes within 0.02 eV of its top at Γ too.", "Holes, whose edge lies at the zone-boundary point k = (0, 0, 0.5): 0.93 mₑ along a, 1.47 along b and 360 normal to the ab plane, with a harmonic mean of 1.71. Their band comes within 0.02 eV of that edge at Γ, where the gap counts as direct. Their density-of-states mass, with all bands and valleys, is 3.99 mₑ. At the edge's own wavevector, the next band lies 0.32 eV lower. Among the states within 0.1 eV of the edge, that vertical distance falls to about 0.27 eV."]}, "run_times": {"this_property": ["r²SCAN single point with band energies, 5 runs (8 atoms, 120 k-points): from 9 s to 10 s (both of those: bands at 320 k-points) on 4 vCPUs (AMD EPYC), summing to 49 s.", "BoltzTraP2, band interpolation and Boltzmann transport (8 atoms, 3 bands, 699 irreducible k-points): 12 s on 4 vCPUs (Intel Xeon).", "Together these used 4.1 vCPU-minutes."]}}